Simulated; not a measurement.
{"formula": "Cu2P2O7", "space_group": "C2/m", "property": "Bader charges", "method": {"name": "r²SCAN, with Bader's analysis of the density", "program": "our DFT code", "known_error": "In our tests on over 100 crystals, our DFT code's and VASP's mean charges of an element differed by 0.01 e in the median, and by about 0.3 e at most, in perchlorates, where our DFT code's match a calculation with all the electrons."}, "notes": ["Sites are numbered by element in the order of the structure's list, and are given only where an element's atoms differ by 0.05 e or more.", "A Bader charge is not an oxidation state: in a salt it's usually smaller, and in an alloy it also counts how the atoms share the space.", "Our own script averages the atoms' charges, and gives any maximum of the density on a bond between two like atoms of a non-metal or metalloid to those atoms.", "The remaining notes are on the crystal's structure and ground state.", "r²SCAN can choose the wrong magnetic order, or give one to a crystal that really has none."], "caution": "The crystal's structure or ground state is in some doubt; see the notes after the results.", "values": {"mean_charges_e": {"Cu": 1.32, "P": 3.9, "O": -1.49}, "charges_of_unlike_sites_e": {"O1": -1.64, "O2": -1.44, "O3": -1.48}, "mean_basin_volumes_Å3": {"Cu": 10.2, "P": 2.7, "O": 13.6}}, "structure": {"cell": {"a": 6.945, "b": 8.122, "c": 4.576, "beta": 110.07}, "sites": [["Cu", "4g", 0, 0.3118, 0], ["P", "4i", 0.199, 0, 0.4086], ["O", "2c", 0, 0, 0.5], ["O", "4i", 0.3786, 0, 0.7223], ["O", "8j", 0.2019, 0.155, 0.2274]], "relaxed_in": "r²SCAN", "starting_structure": "a calculated one from the Materials Project"}, "ground_state": {"method": "r²SCAN", "program": "our DFT code", "energy_above_hull_meV_per_atom": 0, "magnetic_order": "antiferromagnetic"}, "notes_on_the_results": {"notes": ["The remaining notes are on the crystal's structure and ground state.", "Without a U, the gap in r²SCAN of a compound with moments on an open d shell can be several times too narrow."]}, "run_times": {"this_property": ["Our DFT code, r²SCAN single point with Bader charges (22 atoms, 162 k-points, spin-polarised): 59 s on 16 vCPUs (AMD EPYC)."]}}